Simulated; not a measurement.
{"formula": "Cs2TcF6", "space_group": "P-3m1", "property": "relaxed structure and formation energy", "method": {"name": "r²SCAN", "program": "dft", "known_error": "On oxides and halides in our tests, it missed measured formation enthalpies by 0.07 eV per atom and volumes by 1% on average. Its competing phases and elements may have used one too. Put on one zero, their energies agreed within 0.13 meV per atom in nine of ten, but about one magnetic run in fifty ended in another state."}, "notes": ["A learned potential took the relaxation's first steps, and DFT finished it. No distortion of lower symmetry was looked for, except any that an order of spins or orbitals brings, so the crystal may be unstable against one.", "The hull is built from a list of measured and predicted phases of these elements, in the same method. Most of those were relaxed by a learned potential and then loosely by DFT, which in a few left the potential's cell as it was.", "In our tests the cohesive energies of 22 transition metals missed by 0.4 eV per atom on average, and a compound carries its elements' errors in proportion.", "The density takes Tc's mass number as 98.", "The formation energy is relative to bcc Cs, hcp Tc and F₂ molecules.", "Technetium has no stable isotope, so this crystal is radioactive.", "Its gap is called direct or indirect in the zone of the magnetic cell, which is twice as large as the crystal's primitive cell and folds its bands.", "r²SCAN can choose the wrong magnetic order, or give one to a crystal that really has none."], "caution": "Some of these results are doubtful; see the notes after them.", "structure": {"cell": {"a": 6.264, "c": 4.984}, "sites": [["Cs", "2d", "1/3", "2/3", 0.2972], ["Tc", "1a", 0, 0, 0], ["F", "6i", 0.1496, 0.8504, 0.7842]], "relaxed_in": "r²SCAN", "before_relaxation": {"source": "a measured one from the Crystallography Open Database", "space_group": "P-3m1", "cell": {"a": 6.24, "c": 4.98}, "sites": [["Cs", "2d", "1/3", "2/3", 0.3025], ["Tc", "1a", 0, 0, 0], ["F", "6i", 0.149, 0.851, 0.7845]]}}, "values": {"formation_energy_eV_per_atom": -2.886, "energy_above_hull_meV_per_atom": 0, "cohesive_energy_eV_per_atom": 4.32, "band_gap_eV": 2.88, "gap_is_direct": true, "least_direct_gap_eV": 2.88, "density_g_per_cm3": 4.68, "volume_Å3_per_atom": 18.82, "magnetic_order": "antiferromagnetic", "kind_of_order_is_decided_in_this_method": true, "net_moment_μB_per_formula_unit": 0.0, "dimensions_of_bonding": 3, "is_polar": false, "nearest_neighbours_Å": {"Tc–F": 1.95, "Cs–F": 3.14}, "neighbours": {"Cs": "12 F (3 at 3.14, 6 at 3.16 and 3 at 3.24 Å) [CsF₁₂ anticuboctahedron]", "Tc": "6 F at 1.95 Å [TcF₆ octahedron]", "F": "1 Tc at 1.95 Å and 4 Cs (1 at 3.14, 2 at 3.16 and 1 at 3.24 Å)"}, "shortest_distances_of_other_pairs_Å": {"Cs–Tc": 3.91}, "lowest_mixture_of_other_formulas": [{"formula": "Cs3TcF7", "space_group": "P4/mbm", "share_of_atoms": 0.611, "formation_energy_eV_per_atom": -2.88, "structure_is_by_analogy": true}, {"formula": "CsTcF5", "space_group": "Pmc2_1", "share_of_atoms": 0.389, "formation_energy_eV_per_atom": -2.732, "structure_is_by_analogy": true}], "energy_above_that_mixture_meV_per_atom": -63}, "measured": ["Measured at 200 K: a = 6.240 Å and c = 4.980 Å (Balasekaran et al., Inorganic Chemistry, 2013; COD 4335232). The relaxed volume is 0.8% larger. In the measured cell, the relaxed fractional coordinates put every atom within 0.03 Å of its measured place.", "Measured: volume 18.66 Å³/atom (200 K, diffraction)."], "notes_on_the_results": {"notes": ["The lowest orders that were compared lie within 1 meV per magnetic atom of each other, so in this method the crystal would order only below about 10 K, if at all, unless other pairs of spins couple more strongly.", "An estimate puts this formula's other structure higher. It rests on a stored DFT result in the DFT code's r²SCAN. The nearest is in space group Fm-3m, and is estimated to lie about 10 meV per atom higher.", "The relaxed crystal is itself among the listed phases, one from the Materials Project, and the Materials Project or the COD lists a sample in its space group.", "Without a U, the gap in r²SCAN of a compound with moments on an open d shell can be several times too narrow."]}, "run_times": {"relaxation_and_ground_state": ["r²SCAN single point, 9 runs: from 7 s (9 atoms, 80 k-points, light settings) to 16 s (9 atoms, 252 k-points, spin-polarised) on 4 vCPUs, summing to 1.8 min.", "r²SCAN single point (18 atoms, 144 k-points, spin-polarised): 14 s on 16 vCPUs (AMD EPYC).", "r²SCAN relaxation (9 atoms, 80 k-points, spin-polarised, 5 steps): 12 s on 4 vCPUs (AMD EPYC).", "r²SCAN single point with band energies, 2 runs (18 atoms, 144 k-points, spin-polarised): 24 s (bands at 50 k-points) and 31 s (bands at 84 k-points) on 16 vCPUs (AMD EPYC).", "Together these used 27 vCPU-minutes."]}}